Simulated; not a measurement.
{"formula": "PdAuZn6", "space_group": "P4/mmm", "property": "optical response and colour of a metal", "method": {"name": "r²SCAN", "program": "dft", "known_error": "In our tests on 21 metals, its reflectance near 633 nm missed the measured one by 4 percentage points in the median, but by 19 to 28 in copper, TiN and AuAl₂, and in an earlier test by 38 in VN."}, "notes": ["The spectrum is that of independent particles, without local fields or spin–orbit coupling. The free electrons' damping isn't calculated, but taken as 0.1 eV. The transitions between bands are smeared by 0.1 eV, and their lifetimes, which would smooth peaks and dips, are left out.", "A reflectance is a flat surface's at normal incidence, and the colour is that of its mirror reflection in daylight. They and ε are means over polarisations. The film is free-standing and has that mean ε, and the sunlight is AM1.5G. The sphere is far smaller than the wavelength, and a value for a range is a mean over photon energy.", "The lowest plasmon is taken as the first energy at which ε₁ rises through zero with an ε₂ under 2, or under 5 if that zero is sharp. The strongest peak of energy loss can lie far higher. Over 8 eV ε₁ often grazes zero, so the plasmon can be many eV wide, and another zero could have counted. Its energy hasn't been tested against measurement."], "values": {"unscreened_plasma_energy_of_free_electrons_eV": 8.03, "least_unscreened_plasma_energy_over_polarisations_eV": 7.04, "polarisation_of_plasmon_and_onset": "across c", "lowest_plasmon_eV": 13.04, "interband_onset_eV": null, "reflectance_percent": {"450 nm": 69, "550 nm": 71, "633 nm": 77, "650 nm": 77}, "permittivity_at_633_nm": {"ε1": -19, "ε2": 15}, "interband_ε2": {"0.5 eV": 106, "0.75 eV": 30, "1 eV": 12, "1.25 eV": 12, "1.5 eV": 16, "2 eV": 14, "3 eV": 8.2, "5 eV": 5.3}, "plasmonic_quality_−ε1/ε2_at_633_nm": 1.2, "colour_CIELAB": {"L*": 88, "a*": 2, "b*": 3, "C*": 3}, "sunlight_absorbed_by_an_opaque_piece_percent": 20, "daylight_through_a_10_nm_film_percent": 25, "width_of_hyperbolic_range_eV": 0.0, "absorption_of_a_small_sphere_in_water_um2_per_um3": {"400 to 700 nm": 15, "700 to 1350 nm": 2.4}, "mean_interband_ε2_from_800_to_2500_nm": 26}, "structure": {"cell": {"a": 3.844, "c": 7.755}, "sites": [["Pd", "1a", 0, 0, 0], ["Au", "1b", 0, 0, 0.5], ["Zn", "1c", 0.5, 0.5, 0], ["Zn", "1d", 0.5, 0.5, 0.5], ["Zn", "4i", 0, 0.5, 0.2441]], "relaxed_in": "r²SCAN", "starting_structure": "a calculated one from the Alexandria database"}, "ground_state": {"method": "r²SCAN", "program": "dft", "energy_above_hull_meV_per_atom": 31, "magnetic_order": "none"}, "notes_on_the_results": {"notes": ["The free electrons' plasma energy is 8.03 eV (8.5 across c and 7.0 along c). The plasmon is given for light polarised across c, where the crystal conducts best. With the transitions between bands, the lowest plasmon lies at 13.04 eV, where that polarisation's ε₁ rises through zero and ε₂, with the free electrons' part, is 1.4.", "Up to 8 eV, the mean ε₂ of the transitions between bands has a local peak of 17 at 1.7 eV. For light polarised across c, the ε₂ of the transitions between bands is already over 1 at 0.3 eV, the lowest energy that is looked at, so no onset is given. A clear window, in which it stays under 1 just above the plasmon, is looked for only where the plasmon lies under 5 eV.", "The absorption of a small sphere of it in water has no strong, clear peak between 0.5 and 5 eV, but rises to 99 μm² per μm³ by 5 eV. The sphere's plasmon needs ε₁ near −3.5 and a small ε₂."]}, "run_times": {"this_property": ["r²SCAN single point with independent-particle optics (8 atoms, 512 k-points, 97 bands, k·p interpolation between the k-points): 77 s on 4 vCPUs (AMD EPYC)."]}}